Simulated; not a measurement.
{"formula": "CsAg2Br2F", "space_group": "P2_1/m", "property": "Bader charges", "method": {"name": "r²SCAN+rVV10, with Bader's analysis of the density", "program": "our DFT code", "known_error": "In our tests on over 100 crystals, our DFT code's and VASP's mean charges of an element differed by 0.01 e in the median, and by about 0.3 e at most, in perchlorates, where our DFT code's match a calculation with all the electrons."}, "notes": ["A Bader charge is not an oxidation state: in a salt it's usually smaller, and in an alloy it also counts how the atoms share the space.", "Our own script averages the atoms' charges, and gives any maximum of the density on a bond between two like atoms of a non-metal or metalloid to those atoms.", "The remaining notes are on the crystal's structure and ground state.", "r²SCAN+rVV10 puts Cu's and Ag's filled d levels too high, so such a compound's gap is typically 1 to 2 eV too narrow, and can close."], "caution": "The crystal's structure or ground state is in some doubt; see the notes after the results.", "structure": {"cell": {"a": 6.961, "b": 6.273, "c": 7.018, "beta": 101.04}, "sites": [["Cs", "2e", 0.1727, 0.25, 0.1617], ["Ag", "4f", 0.3155, 0.5128, 0.6563], ["Br", "2e", 0.6477, 0.25, 0.0192], ["Br", "2e", 0.9918, 0.25, 0.6405], ["F", "2e", 0.4719, 0.25, 0.5001]], "relaxed_in": "r²SCAN+rVV10", "starting_structure": "a calculated one from the Alexandria database"}, "values": {"mean_charges_e": {"Cs": 0.83, "Ag": 0.57, "Br": -0.6, "F": -0.78}, "mean_basin_volumes_Å3": {"Cs": 33.8, "Ag": 19.9, "Br": 31.6, "F": 13.6}}, "ground_state": {"method": "r²SCAN+rVV10", "program": "our DFT code", "energy_above_hull_meV_per_atom": 35, "magnetic_order": "none"}, "notes_on_the_results": {"notes": ["The remaining notes are on the crystal's structure and ground state.", "The crystal's relaxation moved far from the starting structure."]}, "run_times": {"this_property": ["Our DFT code, r²SCAN+rVV10 single point with Bader charges (12 atoms, 126 k-points): 13 s on 16 vCPUs (Intel Xeon)."]}}